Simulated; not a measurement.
{"formula": "Ba4In2Te2S5", "space_group": "P4/mbm", "property": "surface energy and band edges", "of": {"face": "(1 0 0)", "termination": "Ba (out of BaS2), with Te at 1.32 Å, 2 S (out of BaS2) at 1.55 Å and Ba2In2S at 2.87 Å beneath it as cut"}, "method": {"name": "r²SCAN+rVV10 on a slab, with HSE06 for the band edges that are marked so", "program": "dft", "known_error": "In our tests on ten faces, ionisation energies were on average 0.4 eV off in HSE06 and 0.8 in r²SCAN, and up to 1.1 and 1.7 too low (MgO), and seven faces' affinities 0.3 and 0.4 eV off on average, and up to 0.9 and 1.2; the surface energy is untested."}, "notes": ["The cut isn't flat, but goes round some atoms.", "The cut breaks 15.1 Ba–S (3.15 to 3.40 Å) and 4.3 Ba–Te (3.89 Å) bonds per nm², for the two new faces together.", "The slab is bare and stoichiometric. A learned potential (PET-OMat) chose its cut and starting positions, from which r²SCAN+rVV10 relaxed it, with its middle held. A reconstruction may have been missed.", "The remaining notes are on the crystal's structure and ground state.", "The gap in r²SCAN+rVV10 is typically 20 to 30% too narrow, by our tests.", "With spin–orbit coupling a gap in r²SCAN+rVV10 is usually too narrow, so it needn't be nearer the real one than the gap without."], "structure": {"cell": {"a": 8.37, "c": 11.042}, "sites": [["Ba", "4e", 0, 0, 0.2815], ["Ba", "4g", 0.1576, 0.6576, 0], ["In", "4f", 0, 0.5, 0.3396], ["Te", "4h", 0.185, 0.685, 0.5], ["S", "2a", 0, 0, 0], ["S", "8k", 0.3433, 0.8433, 0.1952]], "relaxed_in": "r²SCAN+rVV10", "starting_structure": "a calculated one from the Materials Project", "slab": {"atoms": 78, "thickness_A": 25.1, "surface_cell": {"a": 8.37, "b": 11.04, "gamma": 90.0}}}, "values": {"surface_energy_J_per_m2": 0.64, "ionisation_energy_eV": 3.81, "electron_affinity_eV": 1.42, "ionisation_energy_hse06_eV": 4.06, "electron_affinity_hse06_eV": 1.16, "gap_at_face_eV": 2.39, "tensile_surface_stress_averaged_over_directions_N_per_m": 0.4, "outer_atoms_move_out_from_slab_middle_A": {"Ba": -0.32}}, "ground_state": {"method": "r²SCAN+rVV10", "program": "dft", "energy_above_hull_meV_per_atom": 0, "magnetic_order": "none"}, "notes_on_the_results": {"notes": ["The values leave out spin–orbit coupling, which takes the crystal's gap from 2.39 to 2.28 eV, and can move both band edges.", "Another cut of this face gives 0.59 J/m²."]}, "run_times": {"this_property": ["The learned potential PET-OMat, first guess at the structure, which DFT may not use (26 atoms): 13 s on 4 vCPUs (AMD EPYC).", "The learned potential PET-OMat, screening and relaxations of candidate slabs, 3 runs (at most 128 atoms): from 65 s (1 face) to 8.2 min (13 faces) on 16 vCPUs, summing to 11 min.", "r²SCAN+rVV10 relaxation in a fixed cell, 10 runs (cell with vacuum): from 20 s (26 atoms, 4 k-points, 5 steps) to 2.3 min (156 atoms, 2 k-points, 5 steps) on 16 vCPUs (AMD EPYC), summing to 11 min.", "r²SCAN+rVV10 single point, 15 runs: from 12 s (26 atoms, 9 k-points, cell with vacuum) to 2.9 min (156 atoms, 4 k-points, cell with vacuum) on 16 vCPUs, summing to 12 min.", "r²SCAN+rVV10 single point, 4 runs (26 atoms): from 20 s (18 k-points) to 26 s (24 k-points) on 4 vCPUs (AMD EPYC), summing to 91 s.", "r²SCAN+rVV10 single point with band energies, 5 runs (cell with vacuum): from 55 s (52 atoms, 9 k-points, bands at 16 k-points) to 8.4 min (156 atoms, 4 k-points, bands at 14 k-points) on 16 vCPUs (AMD EPYC), summing to 18 min.", "r²SCAN+rVV10 single point with band energies, 2 runs (26 atoms, bands at 1 k-point): 17 s (8 k-points) and 20 s (18 k-points) on 4 vCPUs (AMD EPYC).", "HSE06 single point with band energies (26 atoms, 18 k-points, bands at 2 k-points): 32 s on 32 vCPUs (AMD EPYC).", "HSE06 single point, 5 runs (cell with vacuum): from 52 s (26 atoms, 4 k-points) to 2.3 min (104 atoms, 1 k-point) on 16 vCPUs (AMD EPYC), summing to 8.2 min.", "Together these used 16 vCPU-hours.", "These runs were for 5 cuts of its faces together."]}}